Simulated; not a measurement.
{"formula": "Hf2IrPt5", "space_group": "Pbam", "property": "plasma frequency and Fermi velocity", "method": {"name": "r²SCAN", "program": "The DFT code and BoltzTraP2 26.3.1", "known_error": "In our tests on 28 metals, its plasma frequencies missed the measured ones by 13% in the median and were mostly too high, most of all in the magnets Fe and FeSn, at 1.7 and 2.6 times the measured."}, "notes": ["BoltzTraP2 interpolated the bands from 6616 irreducible k-points. The sums over the Fermi surface are at 300 K, without spin–orbit coupling. The plasma frequency is Drude's, unscreened. All electrons are taken to have one mean free path λ, which isn't calculated. Correlations that make electrons heavier are left out."], "values": {"plasma_frequency_eV": 3.23, "rms_fermi_velocity_1e5_m_per_s": 3.96, "resistivity_times_mean_free_path_1e-16_ohm_m2": 22.3, "lowest_plasma_frequency_eV": 2.99, "highest_plasma_frequency_eV": 3.52, "resistivity_times_mean_free_path_along_best_axis_1e-16_ohm_m2": 18.2, "resistivity_times_mean_free_path_along_worst_axis_1e-16_ohm_m2": 28.1}, "structure": {"cell": {"a": 5.659, "b": 11.323, "c": 3.977}, "sites": [["Hf", "4g", 0.2438, 0.1225, 0], ["Ir", "2b", 0, 0, 0.5], ["Pt", "2d", 0, 0.5, 0.5], ["Pt", "4g", 0.2504, 0.3755, 0], ["Pt", "4h", 0.0027, 0.7503, 0.5]], "relaxed_in": "r²SCAN", "starting_structure": "a calculated one from the Alexandria database"}, "ground_state": {"method": "r²SCAN", "program": "dft", "energy_above_hull_meV_per_atom": 7, "magnetic_order": "none"}, "notes_on_the_results": {"notes": ["The plasma frequency is 3.52 eV along a, 3.17 along c and 2.99 along b, with a root mean square of 3.23. On their own k-mesh, these sums have 0.41 states per eV and atom at the Fermi level.", "The resistivity times λ is 18.2 × 10⁻¹⁶ Ω m² along a, 22.9 along c and 28.1 along b, with a harmonic mean of 22.3."]}, "run_times": {"this_property": ["r²SCAN single point with band energies, 24 runs (16 atoms, 180 k-points): from 30 s (bands at 661 k-points) to 2.1 min (bands at 462 k-points) on 16 vCPUs, summing to 30 min.", "BoltzTraP2, band interpolation and Boltzmann transport, 5 runs (16 atoms, 8 bands): from 3 s (64 irreducible k-points) to 46 s (2,448 irreducible k-points) on 4 vCPUs (AMD EPYC), summing to 66 s.", "BoltzTraP2, band interpolation and Boltzmann transport (16 atoms, 8 bands, 6,616 irreducible k-points): 2.5 min on 32 vCPUs (AMD EPYC).", "Together these used 9.5 vCPU-hours."]}}